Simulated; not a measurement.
{"material": "amorphous Hf₉₄Nb₆ oxide", "nominal_atomic_percent": {"Hf": 31.02, "Nb": 1.98, "O": 67.0}, "how_its_cells_were_made": "The learned potential PET-MAD-S 1.6 cooled 6 melts of about 100 atoms (starting temperature 4200 to 4500 K) at 92 to 99 K/ps, with its pressure corrected to DFT's, to 45% of their starting temperature, and then to 300 K in a few ps. VASP, in r²SCAN+rVV10 without spin, then relaxed each glass's atoms and volume at 0 K. Springs kept the hot anions from pairing. So fast a quench leaves more disorder than a real glass has, and the composition may really crystallise or unmix.", "cell": "Number 6 of 6. One cell's values scatter about the glass's.", "atoms_in_the_cell": {"Hf": 31, "Nb": 2, "O": 67}, "structure": {"method": "A learned potential's quench, last relaxed in r²SCAN+rVV10 by our DFT code.", "cubic_cell_side_angstrom": 10.646, "positions_angstrom": {"Hf": [[9.9, 2.62, 1.3], [7.6, 9.36, 0.94], [8.87, 8.01, 8.61], [6.32, 3.21, 6.45], [4.79, 9.32, 9.23], [0.82, 2.14, 8.77], [4.65, 5.55, 3.76], [0.32, 5.24, 8.35], [7.14, 10.21, 6.32], [5.92, 6.77, 0.57], [1.53, 5.06, 3.58], [10.11, 10.46, 3.43], [7.42, 1.65, 3.67], [2.05, 1.44, 3.83], [4.73, 1.85, 9.06], [2.37, 8.55, 2.68], [9.09, 4.63, 4.08], [5.02, 0.5, 1.74], [2.85, 4.32, 0.57], [9.69, 1.73, 6.24], [5.51, 8.7, 3.78], [10.36, 6.35, 0.86], [8.01, 1.07, 9.47], [1.16, 9.01, 10.27], [2.19, 1.12, 0.56], [5.82, 6.8, 7.04], [0.68, 7.49, 5.78], [6.48, 3.65, 1.21], [3.29, 6.56, 8.84], [8.05, 4.37, 9.04], [3.14, 4.02, 6.28]], "Nb": [[8.47, 7.67, 3.7], [3.48, 9.99, 6.4]], "O": [[2.14, 3.27, 4.66], [9.85, 4.78, 10.28], [8.02, 3.49, 2.69], [7.37, 8.81, 4.8], [2.36, 9.8, 1.06], [8.02, 2.93, 0.09], [0.04, 5.43, 5.14], [6.78, 5.13, 10.36], [1.52, 6.56, 7.44], [5.2, 4.07, 5.08], [3.15, 0.85, 5.35], [5.55, 8.91, 0.51], [9.73, 3.32, 7.92], [4.47, 2.75, 7.25], [1.19, 0.23, 9.65], [5.4, 7.24, 9.19], [2.86, 8.4, 9.55], [4.19, 0.4, 10.49], [0.8, 8.03, 1.37], [10.08, 8.38, 7.14], [4.85, 3.1, 0.1], [4.05, 9.89, 3.04], [1.45, 7.13, 3.81], [3.59, 0.13, 8.08], [6.87, 7.8, 2.43], [5.93, 5.33, 2.15], [1.34, 5.47, 1.52], [5.43, 6.99, 5.08], [0.13, 1.48, 4.55], [9.88, 1.67, 10.03], [6.1, 0.08, 8.43], [2.1, 8.87, 5.95], [6.58, 10.39, 2.87], [4.18, 5.51, 7.41], [4.14, 7.37, 2.83], [6.83, 5.0, 7.36], [5.83, 2.19, 2.54], [8.86, 1.12, 2.35], [4.27, 8.28, 7.42], [9.97, 8.51, 4.49], [8.64, 0.34, 4.93], [6.8, 0.58, 0.38], [5.2, 9.74, 5.58], [6.82, 2.63, 8.49], [8.3, 3.14, 5.31], [1.43, 10.02, 3.66], [8.49, 0.63, 7.47], [9.27, 6.19, 2.54], [9.1, 9.09, 2.24], [3.29, 1.64, 2.18], [3.33, 4.51, 2.55], [1.88, 5.29, 9.65], [8.02, 6.18, 4.76], [7.86, 7.52, 10.64], [10.6, 3.8, 2.93], [3.01, 5.58, 4.99], [1.57, 3.79, 7.52], [7.18, 8.34, 7.44], [2.79, 2.39, 9.51], [9.02, 6.0, 8.19], [8.72, 9.78, 9.85], [6.42, 1.38, 5.54], [1.17, 2.98, 0.5], [4.02, 5.91, 0.08], [0.62, 1.08, 1.99], [0.64, 1.12, 7.17], [10.6, 7.42, 9.71]]}}, "density": {"method": "The volume that VASP's r²SCAN+rVV10 gave after the learned potential's quench.", "known_error": "It was 4% from the measured density (root mean square) in 45 oxide glasses and dense films.", "g_per_cm3": 9.35}, "thermal_conductivity": {"method": "Calculated by the harmonic theory of Allen and Feldman, in r²SCAN+rVV10 without spin, by our plane-wave PAW DFT code. That relaxed the cell's atoms again at its volume, to 0.003 eV/Å, and found its force constants by perturbation theory, at 500 eV and Γ. They were interpolated to 4×4×4 wavevectors, with the long-ranged forces of the Born charges. A mode's diffusivity sums its couplings to the others by the heat flux, and we gave that sum's delta function a Gaussian's standard deviation of 1.1 meV, which is four spacings of the lower half of the modes. The modes have Bose–Einstein statistics, and the structure is frozen at every temperature. Anharmonicity, the long free paths of sound waves, any electrons' heat and a film's interfaces are left out.", "known_error": "It usually reads low, and it failed its check on films. For about 55 bulk oxide glasses at room temperature, it gave a median 0.8 of the measured value, and 0.65 to 1.1 for eight in ten. About a quarter of those were measured as diffusivities, which we multiplied by our own heat capacities. For 19 oxide and nitride films the median was 0.8 too, but that range was 0.5 to 1.6, and it predicted the changes between one laboratory's films no better than assuming none. In–Zn and In–Ga–Zn oxides read 0.45 to 0.75, and no oxide of Hf or Zr could be checked. Other temperatures are nearly unchecked, and the cold values can be much lower still, as Si₃N₄'s was at 100 K.", "at_300_k_w_per_m_k": 0.888, "along_x_y_and_z_at_300_k_w_per_m_k": [0.915, 0.914, 0.835], "by_temperature_w_per_m_k": {"100 K": 0.424, "150 K": 0.592, "200 K": 0.723, "250 K": 0.819, "300 K": 0.888, "400 K": 0.975, "500 K": 1.02, "600 K": 1.05}}, "dielectric_response": {"method": "Perturbation theory in r²SCAN+rVV10 by our DFT code, on a shifted 2×2×2 mesh, with the ions' part from the harmonic modes at Γ. One soft mode can dominate that part in a cell.", "known_error": "These weren't themselves checked against measurements. In 356 oxide cells both constants were a median 2% above those of a method in VASP, whose static constant erred by about 25% against measured oxides. That one was 1.6 to 1.8 times too high for five of nine films with much La or Zr, and only 0.4 to 0.6 of the four highest measured constants, those of Nb₂O₅, SrTa₂O₆, LaLuO₃ and a bismuth borate.", "electronic_dielectric_constant": 4.53, "static_dielectric_constant": 20.4, "mean_born_charges_e": {"Hf": 5.09, "Nb": 5.83, "O": -2.53}}, "run_times": ["r²SCAN+rVV10 relaxation, perturbation theory with a field and Allen–Feldman sums in our DFT code (100 atoms): 808 s on 16 vCPUs (AMD EPYC)."]}